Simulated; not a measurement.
{"what": "Modifying a surface, as before an etch: added H, on bare Nb(110)", "coverage": "9 H atoms in the cell, which is 9.8 per nm², or 3/4 for each (1×1) cell of the unreconstructed face", "series": "The coverage changes, through 1, 3, 4, 6, 9, 12, 18 and 24 in the cell.", "method": "Plane-wave PAW DFT in our DFT code, with a smooth cutoff centred on 570 eV, a shifted 3×4 mesh, a dipole correction, and Gaussian smearing of 0.2 eV, extrapolated to zero. Slabs and gases were relaxed in r²SCAN+rVV10. RPBE and rev-vdW-DF2 are single points on the r²SCAN+rVV10 structures and lattice, and of those only rev-vdW-DF2 has dispersion. The cell keeps the untreated lattice, so a modified layer can be strained. Energies have no zero-point, thermal or spin–orbit terms, and none is a barrier. Each slab's energy had a search for lower electronic states, spin-polarised ones included. Each gas is the lowest of a few shapes, in each functional's own lowest spin, which needn't be the measured ground state.", "starting_surface": "Nb₆₀, over 92.1 Å². The slab was cut from the bulk crystal, with 5 atomic layers. The lowest 2 are held at the bulk's places.", "search": "Basin hopping with short anneals, on the learned potentials PET-MAD-XS and PET-MAD-S (1.6), which have no spin, tried 12,803 structures, with the added atoms on the surface, in its bonds and beneath it. The lowest structures at a lower coverage (repeated at other sites) and with other added elements were also tried here, first on a learned potential. The surface's own atoms could move, but none was added or lost. A structure didn't count if a molecule had come off (but for a hydride that hydrogen bonds hold), if two like added atoms had bonded, if one lay among the held atoms, or if it stood over 6 Å above the starting top. DFT calculated 17 of them and relaxed 16, with PET-MAD-S choosing the optimiser's steps. DFT ranked them without spin, apart from the few that had a search for lower states. The lowest in this cell needn't be the real surface's form, nor one that it can reach.", "known_errors": "This kind's check against measurements passed for structures, and missed for energies and levels. In r²SCAN+rVV10, 25 bond lengths of adatoms on metals, Si and Ge were off by a mean 1.3% (0.03 Å), and the commonest site was right in all 30 layers, though for I on Ni(100) the lowest structure was a rebuilt one, and not the measured overlayer. It overbound H, O, Cl and I on metals by a mean 12% of the bond to the free atom (0.41 eV in 14 cases, against a mark of 8%), and by 28% in the four with a halogen. On those 14, rev-vdW-DF2 erred by 12% and RPBE by 5%. They take the lowest calculated coverage, which can be below the measured one. In r²SCAN+rVV10, eight changes of a work function, ionisation energy or electron affinity were off by a mean 38% (0.51 eV, against a mark of 25%), and 11 of 12 measured signs were right. The largest error was 87% (2.6 eV), for O on diamond, where the search found a rebuilt layer that the real surface needn't have. Against nine measured enthalpies of reactions among main-group gases, the bare electronic energies were off by a mean 2% (0.16 eV) in r²SCAN+rVV10, 8% in RPBE, 5% in rev-vdW-DF2 and 2% in HSE06. Against four of tungsten's fluorides, which also lack spin–orbit coupling, r²SCAN+rVV10 overbound by a mean 7% (0.9 eV). Removal energies haven't been checked against measurements, and aren't etch rates. They can jump by several eV between coverages, with how well the hole heals. Of about 1,600 whose remaining atoms another calculation also reached, a fifth were over 10% lower with the rest in its lowest known form. RPBE's removal energies can be far below the others'. In one test each on Si, TiN and HfO₂, relaxing the slabs in RPBE at its own volume raised them by 1, 5 and 19% (up to 0.65 eV), which closed under a fifth of that difference. A second search, twice as hard and from another seed, ended over 0.05 eV a cell above or below the first in 3 of 78 plain overlayers, and in 33 of 76 rebuilt layers. Those 33 differed by a median 3% of the mean reaction energy (0.04 eV), and four by over 10%. On the same structures and one k-point, VASP differed from our DFT code by a mean 0.7% in both 173 reaction energies (0.01 eV) and 100 removal energies (0.03 eV).", "lowest_structure_in_r²SCAN+rVV10": "The added atoms lie on the surface, and break none of its back bonds.", "reaction_energies_eV (negative is downhill)": [{"reaction": "1/2 H₂(g) → H(surface)", "mean_from_the_starting_surface": {"r²SCAN+rVV10": -1.07, "RPBE": -0.81, "rev-vdW-DF2": -0.93}, "methods_on_its_sign": "they agree", "mean_from_6_to_9_in_the_cell": {"r²SCAN+rVV10": -1.02, "RPBE": -0.76, "rev-vdW-DF2": -0.88}}, {"reaction": "H(g) → H(surface)", "mean_from_the_starting_surface": {"r²SCAN+rVV10": -3.41, "RPBE": -3.1, "rev-vdW-DF2": -3.36}, "methods_on_its_sign": "they agree"}], "taking_off_an_atom": {"about": "The energy to take one atom of the surface into the gas, alone or with ligands from within 5 Å. PET-MAD-S ranked up to 12 unlike atoms that have enough within that reach, mostly with only their own and the nearest others, and DFT relaxed what the easiest of those left behind. That had no further search, so each value is an upper bound on its reaction's energy in this cell. A lone atom was taken from a modified site. Bonds and moves are net changes, since a like atom can drop into the hole. Only these products were tried.", "from_this_surface": [{"leaves_as": "Nb(g)", "its_unpaired_electrons_in_r²SCAN+rVV10": 5, "energy_eV": {"r²SCAN+rVV10": 8.38, "RPBE": 7.93, "rev-vdW-DF2": 8.9}, "methods_on_the_sign": "they agree", "bonds_cut": {"Nb–Nb": 6, "Nb–H": 3}, "net_bonds_gained_by_the_rest": {"Nb–H": 5}, "atoms_tried": 5, "largest_move_of_the_rest_Å": 1.31}], "from_the_starting_surface": [{"leaves_as": "Nb(g)", "its_unpaired_electrons_in_r²SCAN+rVV10": 5, "energy_eV": {"r²SCAN+rVV10": 8.08, "RPBE": 7.62, "rev-vdW-DF2": 8.63}, "methods_on_the_sign": "they agree", "bonds_cut": {"Nb–Nb": 6}, "atoms_tried": 2, "largest_move_of_the_rest_Å": 0.13}]}, "the_modified_layer": {"about": "All in r²SCAN+rVV10, as means over each group. For the surface's own atoms, two numbers are the values before and after the modification. Bonds are judged by distance. A back bond joins two of the starting surface's atoms, other than H and terminal groups, and counts as broken once it's 25% longer or another atom has gone into it. ICOHP (more negative for a stronger covalent bond, and not a bond energy) and the bond order ICOBI come from our DFT code's own, still provisional projection, and compare only between bonds of the same elements. Bader's charges are left out where their basins are in doubt. Löwdin's depend on the projection, and show only trends.", "added_atoms": [{"atoms": "6 H, bonded to 3 Nb", "height_over_those_Å": 1.03, "Bader_charge_e": -0.6, "Löwdin_charge_e": -0.24, "H–Nb": {"length_Å": 2.029, "ICOHP_eV": -1.67, "ICOBI": 0.25}}, {"atoms": "3 H, bonded to 3 Nb", "height_over_those_Å": 1.03, "Bader_charge_e": -0.6, "Löwdin_charge_e": -0.24, "H–Nb": {"length_Å": 2.032, "ICOHP_eV": -1.67, "ICOBI": 0.25}}], "lowest_and_highest_added_atom_over_the_starting_top_Å": [1.09, 1.11], "mean_distance_to_the_nearest_like_added_atom_Å": {"H": 2.85}, "the_surface's_atoms": [{"atoms": "9 Nb, bonded to 2 H of the added atoms", "rise_Å": 0.06, "Bader_charge_e": [-0.1, 0.34], "change_of_Löwdin_charge_e": 0.2, "back_bonds_an_atom": {"before": 6.0, "kept": 6.0}, "kept_back_bonds": {"to": "Nb", "length_Å": [2.827, 2.848], "ICOHP_eV": [-2.13, -1.92], "ICOBI": [0.602, 0.538]}}, {"atoms": "3 Nb, bonded to 3 H of the added atoms", "rise_Å": 0.08, "Bader_charge_e": [-0.1, 0.51], "change_of_Löwdin_charge_e": 0.24, "back_bonds_an_atom": {"before": 6.0, "kept": 6.0}, "kept_back_bonds": {"to": "Nb", "length_Å": [2.827, 2.854], "ICOHP_eV": [-2.13, -1.86], "ICOBI": [0.602, 0.513]}}], "broken_back_bonds_in_the_cell": 0}, "levels_eV": {"work_function_before_and_after": {"r²SCAN+rVV10": [4.69, 4.44], "RPBE": [4.38, 4.22], "rev-vdW-DF2": [4.72, 4.59]}, "its_change": {"r²SCAN+rVV10": -0.25, "RPBE": -0.16, "rev-vdW-DF2": -0.13}}, "other_structures": {"others_that_r²SCAN+rVV10_relaxed_to_within_0.01_to_0.2_eV_a_cell": 6, "some_with_other_sites_or_bonds (which needn't be the next lowest)": [{"r²SCAN+rVV10_energy_above_this_one_eV_a_cell": 0.51, "added_atoms": "8 H bonded to 3 Nb; 1 H bonded to 4 Nb, with at least one of those over 0.6 Å above it. Broken bonds of the surface's own: 0."}]}, "structure": {"about": "Relaxed in r²SCAN+rVV10, in Cartesian Å, and without its 36 deepest atoms.", "cell": [[10.925, 0.0, 0.0], [-3.973, 8.427, 0.0], [0.0, 0.0, 29.0]], "added": ["H -0.25 0.53 12.33", "H -1.24 6.45 12.32", "H 6.74 5.06 12.32", "H 1.74 7.82 12.32", "H 3.79 3.64 12.31", "H 0.22 3.38 12.31", "H 8.18 1.98 12.31", "H 3.26 0.89 12.31", "H 4.20 6.48 12.31"], "others": ["Nb 2.00 3.52 11.32", "Nb 6.94 0.70 11.32", "Nb -0.02 7.72 11.30", "Nb 4.98 4.93 11.30", "Nb 1.50 0.74 11.29", "Nb -0.99 2.11 11.29", "Nb 5.43 7.75 11.29", "Nb -3.00 6.37 11.29", "Nb 7.46 3.52 11.25", "Nb -0.51 4.91 11.25", "Nb 2.46 6.28 11.25", "Nb 4.51 2.10 11.25", "Nb 3.01 1.41 8.98", "Nb 3.95 7.00 8.98", "Nb -2.00 4.23 8.98", "Nb -0.01 0.02 8.97", "Nb 3.49 4.20 8.97", "Nb 1.49 8.40 8.96", "Nb 0.97 5.58 8.96", "Nb 6.00 2.81 8.96", "Nb -1.51 7.06 8.96", "Nb 6.44 5.65 8.96", "Nb 0.50 2.80 8.96", "Nb 8.44 1.39 8.96"]}, "run_times": ["r²SCAN+rVV10 relaxation of the starting surface in our DFT code, with other functionals' single points (60 atoms): 4,044 s on 16 vCPUs (Intel Xeon).", "r²SCAN+rVV10 relaxations of a gas in our DFT code, with other functionals' single points, 3 runs (1 to 2 atoms): 29 to 966 s each on 8 vCPUs (AMD EPYC).", "relaxations with the treatment undone, on the learned potential PET-MAD-S (1.6): 21 s on 32 vCPUs (AMD EPYC).", "r²SCAN+rVV10 relaxations of the surfaces that products leave behind, in our DFT code, with other functionals' single points, 2 runs (59 to 68 atoms): 915 to 1,439 s each on 32 vCPUs (AMD EPYC, Intel Xeon 6975P-C).", "basin hopping on the learned potentials PET-MAD-XS and PET-MAD-S (1.6), 2 runs (69 atoms): 1,229 to 1,294 s each on 16 vCPUs (AMD EPYC).", "r²SCAN+rVV10 relaxations of a coverage's candidates in our DFT code, with other functionals' single points, 2 runs (69 atoms): 1,689 to 4,845 s each on 32 vCPUs (AMD EPYC 9755, Intel Xeon 6975P-C).", "relaxations with a learned potential, and not DFT, 2 runs (69 atoms): 1 s each on one shared H100."]}